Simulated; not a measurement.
{"formula": "Ba2SrTeO6", "space_group": "R-3", "property": "point defect", "of": {"defect": "interstitial O"}, "method": {"name": "HSE06 supercell at one k-point, with the atoms held where r²SCAN left them after a search in PBEsol, and corrected for its size", "program": "VASP 6.6.1, with our DFT code for the band gap and the permittivities, and pydefect 0.10.1 for the correction", "known_error": "This sort of defect wasn't checked systematically, but donors' levels deeper than 0.1 eV were 0.3 eV from measured ones on average, and anion vacancies' 0.5 eV."}, "notes": ["Charges from +2 to −2 were calculated, in a supercell of 60 atoms whose images lie 10.4 Å apart. There, at one mean-value k-point, away from Γ, VASP relaxed 16 defect structures with PBEsol, and then, with r²SCAN, the best at each charge that the defect held. A relaxation stops, often at its first step in the second functional, once it is predicted to gain under 4 meV more in the first or 8 meV in the second, and that gain is counted. One that runs out of steps may have up to 50 meV left. The size correction (after Kumagai and Oba) uses a static permittivity of 15.0 to 19.5 by axis.", "VASP then ran HSE06 on four of the defect's structures and on the perfect cell, with the atoms held. Those are the states that were stable in r²SCAN or might become so, and the hybrid hasn't tested any other charge. The valence-band top is the perfect cell's highest level, moved by r²SCAN's step from its k-point to the true top, and the gap of 5.3 eV is HSE06's by our DFT code. These values leave out spin–orbit coupling, which hardly changes the ground state's gap.", "Each charge's spin was chosen at a k-point that splits degenerate levels, and in PBEsol unless another came close there, so a higher one may be the true one. Only its likeliest places were calculated, so a lower one may have been missed. Only the nearest neighbours are listed, so longer bonds may be left out.", "The remaining notes are on the crystal's structure and ground state.", "The gap in r²SCAN is typically 20 to 30% too narrow, by our tests."], "caution": "Some of these results are doubtful; see the notes after them.", "values": {"host_band_gap_eV": 5.28, "stable_charges": [1, 0, -2], "transition_levels": [{"charges": "+1/0", "above_valence_band_eV": 0.66, "below_conduction_band_eV": 4.62}, {"charges": "0/-2", "above_valence_band_eV": 3.4, "below_conduction_band_eV": 1.88}]}, "structure": {"cell": {"a": 6.113, "c": 14.745}, "sites": [["Ba", "6c", 0, 0, 0.2516], ["Sr", "3a", 0, 0, 0], ["Te", "3b", 0, 0, 0.5], ["O", "18f", 0.0399, 0.4721, 0.2422]], "relaxed_in": "r²SCAN", "starting_structure": "a calculated one from the Materials Project"}, "ground_state": {"method": "r²SCAN", "program": "our DFT code", "energy_above_hull_meV_per_atom": 0, "magnetic_order": "none"}, "notes_on_the_results": {"notes": ["As the Fermi level rises through the gap, the defect's charge goes from +1 to 0, then −2. (+1/0) lies 0.66 eV above the valence-band top and 4.62 eV below the conduction-band bottom. (0/−2) lies 3.40 eV above the valence-band top and 1.88 eV below the conduction-band bottom. It takes more than one electron at once (negative U), and there the charge −1 lies 0.34 eV higher.", "Counting from the valence-band top, the study from r²SCAN's energies, in the same gap, has (+1/0) at 1.00 eV; (0/−2) at 3.30 eV.", "At a charge of −2, it has 1 Te at 2.02 Å, 2 O at 2.39 to 2.42 Å, 1 Sr at 2.40 Å and 2 Ba at 2.49 to 2.55 Å, and one O atom has moved 1.2 Å away from it. At a charge of 0, it has 1 O at 1.50 Å. At a charge of +1, with one unpaired electron and 62% of the atoms' spin on two O, it has 1 O at 1.42 Å.", "At a charge of +1, HSE06 leaves a force of 2.3 eV/Å, net of any in the perfect cell, on an atom, so that state might gain up to some tenths of an eV by relaxing.", "At a charge of 0 at least one starting structure didn't settle, or rearranged the whole cell, and is left out.", "HSE06 often makes so wide a gap too narrow, by a few tenths of an eV or, in the widest, by over 2 eV, so levels may lie further from one edge or both than is given, and one just inside the true gap may be missed."]}, "run_times": {"this_property": ["Our DFT code, r²SCAN single point (10 atoms, 4×4×4 k-mesh): 6 s on 4 vCPUs (AMD EPYC).", "Our DFT code, HSE06 single point with band energies (10 atoms, 3×3×3 k-mesh, bands at 4 k-points): 30 s on 16 vCPUs (AMD EPYC).", "Our DFT code, r²SCAN single point with band energies (10 atoms, 5×5×5 k-mesh, bands at 4 k-points): 7 s on 4 vCPUs (AMD EPYC).", "Our DFT code, r²SCAN DFPT Γ-point phonons, permittivity and Born charges with their ground state (10 atoms, 4×4×4 k-mesh, further k-points of its own for the field's response): 24 s on 16 vCPUs (AMD EPYC).", "pydefect, finite-size charge corrections, 18 runs: 2 to 3 s each on 4 vCPUs, summing to 41 s.", "Its runs, timed or not, include those on the perfect crystal, and the semilocal search for the defect's structures."]}}